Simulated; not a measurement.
{"material": "5 layers of MoSe₂, stacked as AbA CaC AbA CaC AbA", "series": ["5 layers of MoSe₂: the stacking changes", "MoSe₂ in alternating (ABA) stacking: the number of layers changes"], "method": "Plane-wave PAW DFT in VASP, with static nuclei and a dipole correction, for a free-standing stack. It's relaxed in r²SCAN+rVV10 at 380 eV and 12×12 k-points, and again in each of rev-vdW-DF2, optB86b-vdW and LDA, on that method's own lattice. The lattice is the lone layer's. HSE06-D3(BJ) gives single points on the r²SCAN+rVV10 structures, at 350 eV and 6×6 k-points. Levels are generalised Kohn–Sham ones, on the mesh and the lines of symmetry, or for HSE06 on its mesh and at the main method's edges and valleys. Spin–orbit coupling is left out unless it's named, and starts with spin were tried in r²SCAN+rVV10. Each layer's type of structure is assumed, and it may never have been made in that form. The stacking is chosen, and keeps its threefold symmetry. It needn't be the lowest. The FFT grids are set by hand, so that compared runs share them, and VASP warns wherever one is under its accurate size.", "definitions": "A stacking's letters are its planes' sites from the bottom, with capitals for the anions and a space between layers. Two layers are parallel if the sites run the same way from the first plane of each to its second. The binding energy is against the layers alone on the same lattice, per area of one interface, and a spacing is between the facing planes of atoms. The potential's step is the electrostatic potential in the vacuum above less that below, and so is positive where the dipole points up. An electron's vacuum level is that much higher below than above. The polarisation is the dipole per area, which is ε₀ times the step. The moved electrons are those that cross the middle of a gap as the layers are put together.", "known_errors": ["Against measurements, r²SCAN+rVV10's mean absolute error, as a share of their mean, is 16% for the steps of BN's and four dichalcogenides' parallel stacks of 2 to 6 layers (chiefly Wang et al., arXiv:2108.07659, and Cao et al., arXiv:2407.20303; 14 values, mostly too low; 18% in changes between like cases, with 13 of 16 the right way; mark met); 0.3% for hexagonal layers' lattice constants, against their bulk crystals' (11 values, mostly too high; 2.2% in changes between like cases, with 53 of 53 the right way; mark met); 1.6% for the distances between layers' middles, against their bulk crystals' (13 values, mostly too high; 3.4% in changes between like cases, with 67 of 67 the right way; mark met). The marks are our own, and were set beforehand.", "r²SCAN+rVV10's steps are 10% off measured ones in bilayers and 20% in thicker stacks, for BN and dichalcogenides. It puts MoS₂'s above those of WS₂, MoSe₂ and WSe₂, where the one study of all four puts it lowest.", "The LDA has no long-range dispersion. Its binding energies in an early sample of bilayers differ from r²SCAN+rVV10's by 34% (144 cases, mostly below, and 50% at worst).", "Band edges and gaps weren't checked against measurements. These methods' gaps, HSE06's included, are usually under a free layer's quasiparticle gap."], "layers": [{"layer": "MoSe₂", "structure": "trigonal prismatic (H)", "r²SCAN+rVV10": {"own_lattice_constant_A": 3.302, "strain_percent": 0.0, "size_of_its_own_step_V": 0.0}}], "each_layer_against_the_one_below": ["parallel", "parallel", "parallel", "parallel"], "lattice_constant_A": {"r²SCAN+rVV10": 3.302, "rev-vdW-DF2": 3.294, "optB86b-vdW": 3.291, "LDA": 3.244}, "binding_energy_meV_per_A2": {"r²SCAN+rVV10": 21.73, "LDA": 12.84}, "spacings_from_the_bottom_A": {"r²SCAN+rVV10": [3.253, 3.247, 3.247, 3.253], "rev-vdW-DF2": [3.155, 3.155, 3.155, 3.155], "optB86b-vdW": [3.169, 3.169, 3.169, 3.169], "LDA": [3.042, 3.049, 3.049, 3.042]}, "potential's_step_mV": {"r²SCAN+rVV10": 0.0, "rev-vdW-DF2": 0.0, "optB86b-vdW": 0.0, "LDA": 0.0, "HSE06-D3(BJ)": 0.0}, "methods_agree_on_its_sign": "too small to tell", "polarisation_pC_per_m": {"r²SCAN+rVV10": 0.0, "rev-vdW-DF2": 0.0, "optB86b-vdW": 0.0, "LDA": 0.0, "HSE06-D3(BJ)": 0.0}, "rise_of_the_mean_potential_at_the_atoms_from_each_layer_to_the_next_mV": {"r²SCAN+rVV10": [53.9, -45.7, 45.7, -53.9], "rev-vdW-DF2": [61.4, -49.9, 49.9, -61.4], "rev-vdW-DF2 with spin–orbit coupling": [61.1, -49.8, 49.8, -61.1], "optB86b-vdW": [58.0, -47.5, 47.5, -58.0], "LDA": [78.2, -61.8, 61.8, -78.2], "HSE06": [52.9, -44.7, 44.7, -52.9]}, "electrons_moved_up_across_each_gap_1e12_per_cm2": {"r²SCAN+rVV10": [-1.58, 1.54, -1.54, 1.58]}, "gap_eV": {"r²SCAN+rVV10": 1.097, "rev-vdW-DF2": 0.91, "rev-vdW-DF2 with spin–orbit coupling": 0.887, "optB86b-vdW": 0.937, "LDA": 0.823, "HSE06": 1.513}, "valence_and_conduction_edges_against_the_vacuum_above_eV": {"r²SCAN+rVV10": [-5.251, -4.154], "rev-vdW-DF2": [-5.249, -4.339], "rev-vdW-DF2 with spin–orbit coupling": [-5.232, -4.345], "optB86b-vdW": [-5.215, -4.278], "LDA": [-5.211, -4.389], "HSE06": [-5.447, -3.935]}, "their_places": {"r²SCAN+rVV10": ["Γ, with 5%, 24%, 41%, 24% and 5% on the layers from the bottom", "0.56 of the way from Γ to K, with 8%, 28%, 29%, 28% and 8% on the layers from the bottom"], "rev-vdW-DF2 with spin–orbit coupling": ["Γ, with 5%, 24%, 41%, 24% and 5% on the layers from the bottom", "0.56 of the way from Γ to K, with 8%, 28%, 28%, 28% and 8% on the layers from the bottom"], "HSE06": ["Γ, with 5%, 25%, 40%, 25% and 5% on the layers from the bottom", "0.56 of the way from Γ to K, with 8%, 27%, 29%, 27% and 8% on the layers from the bottom"]}, "r²SCAN+rVV10_structure": {"cell_A": [[2.8598, -1.6511, 0.0], [2.8598, 1.6511, 0.0], [0.0, 0.0, 44.0]], "fractional_positions": {"Se": "0.0000 0.0000 0.1635; 0.0000 0.0000 0.2390; 0.6667 0.6667 0.3129; 0.6667 0.6667 0.3885; 0.0000 0.0000 0.4622; 0.0000 0.0000 0.5378; 0.6667 0.6667 0.6115; 0.6667 0.6667 0.6871; 0.0000 0.0000 0.7610; 0.0000 0.0000 0.8365", "Mo": "0.3333 0.3333 0.2013; 0.0000 0.0000 0.3507; 0.3333 0.3333 0.5000; 0.0000 0.0000 0.6493; 0.3333 0.3333 0.7987"}}, "run_times": ["r²SCAN+rVV10 relaxation in VASP, 3 runs (3 atoms): 43 to 157 s each on 8 vCPUs (AMD EPYC).", "r²SCAN+rVV10 relaxation in VASP (15 atoms): 798 s on 16 vCPUs (Intel Xeon).", "r²SCAN+rVV10 single point and bands in VASP (15 atoms): 278 s on 32 vCPUs (Intel Xeon).", "rev-vdW-DF2 relaxation in VASP, 2 runs (3 atoms): 66 to 89 s each on 8 vCPUs (AMD EPYC).", "rev-vdW-DF2 relaxation in VASP (15 atoms): 642 s on 16 vCPUs (AMD EPYC).", "rev-vdW-DF2 single point and bands in VASP (15 atoms): 220 s on 16 vCPUs (Intel Xeon).", "rev-vdW-DF2 single point and bands with spin–orbit coupling in VASP (15 atoms): 1,014 s on 32 vCPUs (AMD EPYC).", "optB86b-vdW relaxation in VASP, 2 runs (3 atoms): 65 to 77 s each on 8 vCPUs (AMD EPYC).", "optB86b-vdW relaxation in VASP (15 atoms): 338 s on 16 vCPUs (AMD EPYC).", "optB86b-vdW single point and bands in VASP (15 atoms): 231 s on 16 vCPUs (AMD EPYC).", "LDA relaxation in VASP, 2 runs (3 atoms): 22 to 33 s each on 8 vCPUs (AMD EPYC, Intel Xeon).", "LDA relaxation in VASP (15 atoms): 588 s on 16 vCPUs (AMD EPYC).", "LDA single point and bands in VASP (15 atoms): 245 s on 16 vCPUs (AMD EPYC).", "r²SCAN+rVV10 single points with spin in VASP (15 atoms): 958 s on 16 vCPUs (Intel Xeon).", "r²SCAN+rVV10 single points of the layers, together and alone, in VASP (15 atoms): 591 s on 16 vCPUs (AMD EPYC).", "HSE06-D3(BJ) single point in VASP (15 atoms): 1,140 s on 32 vCPUs (AMD EPYC)."]}